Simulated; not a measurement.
{"formula": "GaAs", "space_group": "F-43m", "property": "a dopant's or impurity's charge states, levels and formation energy", "of": {"defect": "F on As's site"}, "series": ["Guests on As's site in GaAs (F-43m)", "F on As's site in different crystals"], "results": {"r²SCAN": {"method": {"name": "r²SCAN supercell at one k-point, searched from several starting structures in PBEsol, with more supplied afterwards, corrected for its size, and set against HSE06's band edges, with the energies of the states that are stable or nearly so from a larger supercell of 128 atoms at four k-points", "program": "VASP 6.6.1 for the supercells and the alignment of the band edges, and our DFT code for the host's permittivities, gap in HSE06 and competing phases, with our own scripts for the search, the relaxations and the size correction", "known_error": "As it's run here, against 16 measured levels of s and p elements on a site (12 in Si or Ge), this method was 0.09 eV off on average, or 7% of the gap (34% at worst), where guessing mid-gap is 31% off. That passed our mark. It gave no value for 2 more. The tests of the method as it's run here weren't blind: the calculation, and our rules for which values count, were refined after results on those cases had been seen, though nothing was fitted to them. Formation energies were checked only for 8 interstitial 3d metals in Si, and were 0.43 eV (16%) from measured ones on average, and mostly too low.", "formation_energies": "They are VASP's, all raised by 0.03 eV, which is our DFT code's difference from it on single points at a charge of 0, each with its own elements. That is because VASP's PAW files here are lighter."}, "values": {"host_band_gap_in_HSE06_eV": 1.36, "stable_charges": [2, 0, -2], "transition_levels": [{"charges": "+2/0", "above_valence_band_eV": 0.45, "below_conduction_band_eV": 0.91}, {"charges": "0/-2", "above_valence_band_eV": 1.24, "below_conduction_band_eV": 0.12}], "formation_energy_with_fermi_level_at_valence_band_top_eV": {"+2": 1.38, "+1": 2.01, "0": 2.26, "-1": 3.69, "-2": 4.74}, "formation_energy_with_fermi_level_in_mid_gap_eV": 2.26, "growth_for_these_energies": {"favours_the_defect": "most", "chemical_potentials_from_elements_at_0_K_eV": {"F": -3.88, "As": -0.9}, "in_equilibrium_with": ["elemental Ga", "solid GaF₃ from the Materials Project"]}, "capture_of_a_carrier": {"check_of_the_relaxation_energy": {"method": "r²SCAN in VASP, on its own structures, corrected for each cell's size", "in_the_first_supercell_at_one_k_point_eV": 0.33, "in_128_atoms_with_four_k_points_eV": 0.3}, "charge_before": 2, "captures": "electron", "zero_phonon_line_eV": 0.72, "relaxation_energy_eV": 0.33, "mean_phonon_energy_meV": 15, "huang_rhys_factor": 21.5, "classical_barrier_to_nonradiative_capture_eV": 0.11, "emission_width_at_300_K_eV": 0.31}}, "bader_charges": {"method": "Bader's partition of r²SCAN's density in our DFT code, on VASP's structures and spins, in units of e. They are usually much smaller than formal charges.", "by_the_cell's_charge": {"+2": {"guest": -0.79, "atom_that_it_replaces": -0.77, "nearest_neighbours": [{"element": "Ga", "count": 2, "mean_charge": 1.02, "in_the_perfect_crystal": 0.77}]}, "0": {"guest": -0.83, "atom_that_it_replaces": -0.77, "nearest_neighbours": [{"element": "Ga", "count": 2, "mean_charge": 0.99, "in_the_perfect_crystal": 0.77}]}, "−2": {"guest": -0.81, "atom_that_it_replaces": -0.77, "nearest_neighbours": [{"element": "Ga", "count": 2, "mean_charge": 0.77, "in_the_perfect_crystal": 0.77}]}}}, "second_code": {"method": "Our DFT code repeated the stable states in r²SCAN as single points on VASP's structures and spins, with its own PAW files and its own energies of the elements. It then searched each for a lower electronic state, with the spin free and the atoms held. The structures, the band edges, any change in a larger supercell and any hydrogen-like estimate are taken from the first calculation, so those aren't checked.", "levels_above_valence_band": {"(+2/0)": {"VASP_eV": 0.45, "dft_eV": 0.46, "difference_as_percent_of_the_gap": 0.8}, "(0/−2)": {"VASP_eV": 1.24, "dft_eV": 1.22, "difference_as_percent_of_the_gap": -1.0}}, "formation_energy_from_the_elements_in_mid_gap": {"VASP_eV": -0.73, "dft_eV": -0.71, "difference_as_percent": 3.4}, "search_by_charge": {"+2": "It found no state more than 0.05 eV lower.", "0": "It found no state more than 0.05 eV lower.", "−2": "It found no state more than 0.05 eV lower."}}, "g0w0": {"method": "Our DFT code ran G₀W₀ from r²SCAN, without spin–orbit coupling, on the host's own cell, with a k-mesh of 4×4×4, and on the defect's closed shells, with the supercell's 54 sites and one k-point. A closed shell's quasiparticle gives the level with the atoms held, and our own code corrects that for the cell's size, taking its charge as a point. VASP's energy of the relaxation that follows is added where an electron leaves, and subtracted where one arrives. A level that takes several electrons at once is the mean of its steps. These levels weren't converged in the cell's size or checked against measurements, and a d or f level can depend strongly on the functional from which G₀W₀ starts.", "host's_gap_eV": 1.41, "levels": {"(0/−2)": {"r²SCAN's_level_as_percent_of_HSE06's_gap": 91, "G₀W₀'s_level_above_its_valence_band_eV": 1.36, "as_percent_of_its_gap": 96, "steps": [{"from_charge": 0, "to_charge": -1, "G₀W₀'s_level_with_the_atoms_held_eV": 2.23, "r²SCAN's_relaxation_energy_eV": 0.38, "further_fall_to_the_orientation_as_found_eV": 0.44, "note": "That relaxation is to the final state as relaxed again from its copy nearest the initial structure. The further fall is probably an artefact of this supercell and its k-point. It enters the level as a relaxation does, since the larger supercell's change counts from the orientation as found.", "change_in_a_larger_supercell_eV": 0.24}, {"from_charge": -2, "to_charge": -1, "G₀W₀'s_level_with_the_atoms_held_eV": 0.6, "r²SCAN's_relaxation_energy_eV": 0.61, "change_in_a_larger_supercell_eV": -0.14}]}}}}, "HSE06": {"method": {"name": "HSE06 supercell at one k-point, with the atoms relaxed from where r²SCAN left them after a search in PBEsol, and from the structures that were supplied afterwards, and corrected for its size, with r²SCAN's changes of energy in a larger supercell of 128 atoms at four k-points", "program": "Our DFT code, after the semilocal runs in VASP 6.6.1, with our own scripts for the search, the relaxations and the size correction", "known_error": "As it's run here, against 18 measured levels of s and p elements on a site (13 in Si or Ge), this method was 0.08 eV off on average, or 9% of the gap (36% at worst), and mostly too high, where guessing mid-gap is 32% off. That passed our mark. The tests of the method as it's run here weren't blind: the calculation, and our rules for which values count, were refined after results on those cases had been seen, though nothing was fitted to them."}, "values": {"host_band_gap_eV": 1.36, "stable_charges": [2, 0, -2], "transition_levels": [{"charges": "+2/0", "above_valence_band_eV": 0.54, "below_conduction_band_eV": 0.81}, {"charges": "0/-2", "above_valence_band_eV": 1.33, "below_conduction_band_eV": 0.03}]}}, "DD-RSH-CAM": {"method": {"name": "DD-RSH-CAM supercell at one k-point, with the atoms relaxed from where r²SCAN left them after a search in PBEsol, and from the structures that were supplied afterwards, and corrected for its size, with r²SCAN's changes of energy in a larger supercell of 128 atoms at four k-points", "program": "Our DFT code, after the semilocal runs in VASP 6.6.1, with our own scripts for the search, the relaxations and the size correction", "known_error": "As it's run here, against 16 measured levels of s and p elements on a site (13 in Si or Ge), this method was 0.10 eV off on average, or 10% of the gap (42% at worst), and mostly too high, where guessing mid-gap is 31% off. That passed our mark. It gave no value for 2 more. The tests of the method as it's run here weren't blind: the calculation, and our rules for which values count, were refined after results on those cases had been seen, though nothing was fitted to them."}, "values": {"host_band_gap_eV": 1.57, "stable_charges": [2, 0, -2], "transition_levels": [{"charges": "+2/0", "above_valence_band_eV": 0.47, "below_conduction_band_eV": 1.1}, {"charges": "0/-2", "above_valence_band_eV": 1.41, "below_conduction_band_eV": 0.17}]}}}, "formation_energy_from_the_elements_in_mid_gap": {"about": "The guest comes from its element at 0 K, and any atom that it replaces returns to its own, so no compound limits their chemical potentials. The Fermi level is in the middle of HSE06's gap, and each method has its own lowest charge there. The elements have r²SCAN's structures and magnetic orders in each method, but for weak moments and moves worth under 0.05 eV, and any change that r²SCAN found in a larger supercell is added in each. Unless it's noted otherwise, the r²SCAN and rev-vdW-DF2 values are VASP's, shifted by our DFT code's difference from it on single points in r²SCAN. The HSE06 value comes from the same code and supercells as its levels, with no dispersion forces. The rev-vdW-DF2 value comes from single points in VASP on r²SCAN's structures and spins, at each charge within 0.5 eV of the lowest in r²SCAN. HSE06's and rev-vdW-DF2's formation energies haven't been checked against measurements.", "r²SCAN": {"program": "VASP, shifted towards our DFT code", "charge": 0, "energy_eV": -0.71}, "HSE06": {"program": "our DFT code", "charge": 0, "energy_eV": -0.54, "by_charge_with_fermi_level_at_valence_band_top_eV": {"+2": -1.63, "0": -0.54, "−2": 2.11}}, "rev-vdW-DF2": {"program": "VASP, shifted towards our DFT code", "charge": 0, "energy_eV": -1.12}, "agreement": {"on_the_sign": "they agree", "spread_eV": 0.58, "spread_as_percent_of_the_mean_size": 73}}, "explaining_quantities": {"about": "These are for the first supercell, and the charges that came out stable, except those whose energy is only an estimate. Each functional relaxes from the last one's structure, and stops once it's predicted to gain under 8 meV more (16 in r²SCAN, after its first step), so distances may be a few hundredths of an Å off its own minimum, or still the last one's. One k-point can split bonds that should be equal, by as much as 6% for a soft centre in a narrow gap, and so a splitting of that size doesn't show a real distortion. A guest's move off its site may be false too. Orbitals are Kohn–Sham ones at the supercell's one k-point, which misses the band edges, and count from that functional's own valence-band top with no correction for the cell's charge, so they aren't transition levels. The nearest atoms needn't all be bonded.", "host_band_edges_on_r²SCAN's_structure_with_the_mean_potentials_aligned": {"r²SCAN": {"valence_band_top_eV": 0.0, "conduction_band_bottom_eV": 0.93}, "HSE06": {"valence_band_top_eV": -0.17, "conduction_band_bottom_eV": 1.19}}, "host_static_permittivity_in_r²SCAN_principal_values": [13.6, 13.6, 13.6], "r²SCAN": {"moments_and_shares": "within VASP's atomic spheres", "nearest_atoms_of_the_replaced_atom_Å": {"Ga": [2.45, 2.45, 2.45, 2.45]}, "by_charge": {"+2": {"nearest_atoms_Å": {"Ga": [2.05, 2.06, 3.44], "As": [3.48]}, "guest_off_its_site_Å": 0.8, "largest_move_of_a_host_atom_Å": 0.49, "the_cell's_moment_μB": 0, "highest_filled_orbital": {"percent_on_the_guest": 0}, "lowest_empty_orbital": {"eV": 0.99, "percent_on_the_guest": 5}}, "0": {"nearest_atoms_Å": {"Ga": [2.04, 2.05, 2.97, 3.01]}, "guest_off_its_site_Å": 1.11, "largest_move_of_a_host_atom_Å": 0.5, "the_cell's_moment_μB": 0, "highest_filled_orbital": {"eV": -0.23, "percent_on_the_guest": 0}, "lowest_empty_orbital": {"eV": 1.71, "percent_on_the_guest": 1}}, "-2": {"nearest_atoms_Å": {"Ga": [1.93, 1.97], "As": [3.09, 3.1]}, "guest_off_its_site_Å": 1.35, "largest_move_of_a_host_atom_Å": 1.86, "the_cell's_moment_μB": 0, "highest_filled_orbital": {"eV": 0.14, "percent_on_the_guest": 1}, "lowest_empty_orbital": {"eV": 1.47, "percent_on_the_guest": 2}}}}, "HSE06": {"moments_and_shares": "Hirshfeld's and Voronoi's, in our DFT code", "nearest_atoms_of_the_replaced_atom_Å": {"Ga": [2.45, 2.45, 2.45, 2.45]}, "by_charge": {"+2": {"nearest_atoms_Å": {"Ga": [2.06, 2.06, 3.47], "As": [3.49]}, "guest_off_its_site_Å": 0.79, "largest_move_of_a_host_atom_Å": 0.52, "the_cell's_moment_μB": 0, "highest_filled_orbital": {"eV": -0.36, "percent_on_the_guest": 0}, "lowest_empty_orbital": {"eV": 1.5, "percent_on_the_guest": 10}}, "0": {"nearest_atoms_Å": {"Ga": [2.03, 2.04, 2.99, 3.02]}, "guest_off_its_site_Å": 1.13, "largest_move_of_a_host_atom_Å": 0.51, "the_cell's_moment_μB": 0, "highest_filled_orbital": {"eV": -0.3, "percent_on_the_guest": 0}, "lowest_empty_orbital": {"eV": 2.13, "percent_on_the_guest": 3}}, "-2": {"nearest_atoms_Å": {"Ga": [1.92, 1.96], "As": [3.09, 3.1]}, "guest_off_its_site_Å": 1.35, "largest_move_of_a_host_atom_Å": 1.85, "the_cell's_moment_μB": 0, "highest_filled_orbital": {"eV": 0.11, "percent_on_the_guest": 1}, "lowest_empty_orbital": {"eV": 1.91, "percent_on_the_guest": 3}}}}, "DD-RSH-CAM": {"moments_and_shares": "Hirshfeld's and Voronoi's, in our DFT code", "nearest_atoms_of_the_replaced_atom_Å": {"Ga": [2.45, 2.45, 2.45, 2.45]}, "by_charge": {"+2": {"nearest_atoms_Å": {"Ga": [2.04, 2.04, 3.44, 3.48]}, "guest_off_its_site_Å": 0.78, "largest_move_of_a_host_atom_Å": 0.49, "the_cell's_moment_μB": 0, "highest_filled_orbital": {"eV": -0.34, "percent_on_the_guest": 0}, "lowest_empty_orbital": {"eV": 1.45, "percent_on_the_guest": 10}}, "0": {"nearest_atoms_Å": {"Ga": [2.01, 2.02, 2.97, 3.0]}, "guest_off_its_site_Å": 1.13, "largest_move_of_a_host_atom_Å": 0.52, "the_cell's_moment_μB": 0, "highest_filled_orbital": {"eV": -0.27, "percent_on_the_guest": 0}, "lowest_empty_orbital": {"eV": 2.16, "percent_on_the_guest": 4}}, "-2": {"nearest_atoms_Å": {"Ga": [1.9, 1.94], "As": [3.09, 3.1]}, "guest_off_its_site_Å": 1.36, "largest_move_of_a_host_atom_Å": 1.79, "the_cell's_moment_μB": 0, "highest_filled_orbital": {"eV": 0.18, "percent_on_the_guest": 2}, "lowest_empty_orbital": {"eV": 1.95, "percent_on_the_guest": 3}}}}}, "structure": {"host": {"relaxed_in": "r²SCAN", "relaxed_by": "our DFT code", "cell": {"a": 5.668}, "sites": [["Ga", "4a", 0, 0, 0], ["As", "4c", 0.25, 0.25, 0.25]], "starting_structure": "a measured one from the Crystallography Open Database"}, "defect_in_r²SCAN": {"supercell_vectors_Å": [[-8.502, 0.0, 8.502], [0.0, 8.502, 8.502], [-8.502, 8.502, 0.0]], "the_16_nearest_atoms_from_the_guest_by_charge_Å": {"+2": [["Ga", -1.37, -0.75, -1.33], ["Ga", 1.33, -0.75, 1.37], ["Ga", 1.65, 2.52, -1.66], ["As", 2.8, -2.06, -0.04], ["As", 0.04, -2.06, -2.8], ["Ga", -1.72, 2.52, 1.71], ["As", -0.09, -2.06, 2.84], ["As", -2.84, -2.05, 0.09], ["As", 2.74, 0.77, 2.79], ["As", -2.79, 0.77, -2.74], ["Ga", 1.41, -3.54, -1.41], ["As", 2.82, 0.77, -2.82], ["Ga", -1.46, -3.53, 1.46], ["As", -2.88, 0.78, 2.88], ["Ga", 4.25, -0.62, -1.38], ["Ga", 1.38, -0.62, -4.25]], "0": [["Ga", 1.37, -0.54, 1.41], ["Ga", -1.42, -0.54, -1.38], ["Ga", 1.04, 2.58, -1.05], ["Ga", -1.1, 2.58, 1.1], ["As", 2.84, -1.8, -0.03], ["As", 0.02, -1.8, -2.85], ["As", -0.07, -1.8, 2.88], ["As", -2.88, -1.8, 0.07], ["Ga", 1.41, -3.23, -1.42], ["Ga", -1.46, -3.23, 1.46], ["As", 2.66, 1.2, -2.66], ["As", -2.71, 1.2, 2.7], ["As", 2.73, 1.07, 2.77], ["As", -2.78, 1.06, -2.74], ["Ga", 4.18, -0.26, -1.42], ["Ga", 1.41, -0.26, -4.18]], "-2": [["Ga", -0.38, 1.34, 1.33], ["Ga", 1.45, -0.91, -0.96], ["As", -1.59, -0.27, 2.64], ["As", -1.59, 2.65, -0.29], ["As", -1.37, -0.41, -2.95], ["Ga", 2.59, -1.73, 1.03], ["As", -1.45, -2.96, -0.35], ["Ga", 2.58, 1.07, -1.82], ["Ga", -2.88, 1.08, -1.75], ["Ga", -2.93, -1.74, 1.11], ["As", 1.26, 2.65, 2.66], ["As", 1.27, -3.11, 2.57], ["As", 1.4, -2.84, -2.86], ["As", 1.25, 2.62, -3.15], ["Ga", -0.09, -1.67, 4.0], ["As", -4.34, -0.22, -0.23]]}}}, "notes": {"on all the methods": ["Charges from +2 to −4 were calculated, in a supercell of 54 atoms whose images lie 12.0 Å apart. There, at one mean-value k-point, away from Γ, VASP relaxed 108 defect structures with PBEsol, and then, with r²SCAN, the best at each charge that the defect held. A relaxation stops, often at its first step in the second functional, once it is predicted to gain under 4 meV more in the first or 8 meV in the second (16 after its first step), and that gain is counted. One that runs out of steps may have up to 50 meV left. The size correction (after Kumagai and Oba) uses a static permittivity of 13.6. Of the structures in PBEsol, 72 began from random distortions, at charges of +2, +1, 0, −1, −2 and −3. Where PBEsol left other forms near the best there, the lowest few were relaxed in r²SCAN too. Last, nine in PBEsol began from the best structure of a nearby charge. That stage found no clearly lower state that is counted. Since the first supercell's size can decide between close structures, two more of them, at charges of 0 and −1, were relaxed in r²SCAN in a larger one too. No clearly lower state came of that. After all that, one more structure was supplied, since other runs of ours suggested a lower state or a further stable charge. At −2 there was one from a separate search of ours for the same defect, in r²SCAN and HSE06, whose moves of the atoms were copied from a wider supercell. That one was relaxed in r²SCAN in the first supercell and, if it was sound there, in the larger one, which decides. That lowered r²SCAN's own state by 0.67 eV at −2. No such find was supplied at other charges, whose changes in the larger supercell stay as they were.", "That near the conduction-band bottom, and at so high a charge, (0/−2) may not lie in the gap at all, given the error of the correction for the cell's size.", "Only the nearest neighbours are listed, so longer bonds may be left out.", "Every value leaves out spin–orbit coupling, which in r²SCAN narrows the host's gap by 0.11 eV (11%).", "The host was relaxed with its symmetry kept. On a coarser k-mesh that both codes took, VASP's gap with the supercell's PAW files differs from our DFT code's in HSE06 by −0.016 eV (−1.2%), and in DD-RSH-CAM by −0.075 eV (−4.7%). The conduction-band bottom is set by our DFT code's gap, so depths below it from VASP's cells would change by as much against VASP's own.", "DD-RSH-CAM's share of exact exchange comes from the electronic permittivity in r²SCAN, and wasn't made self-consistent. Fitted to the screening in the random-phase approximation on r²SCAN's bands, its inverse range is 1.20 Å⁻¹.", "The search can still miss a lower structure. In 91 settled defects of a random sample, twelve further random starting structures at each charge that they held lowered the least energy at some Fermi level by over 0.1 eV in 11, in r²SCAN's first supercell. The median of those falls was 0.4 eV (17% of the gap), and the largest 1.9 eV. Counting unstable charges too, 27 of 424 states fell by over 0.1 eV. This record's values include no such further random structures.", "To scale any error here, 0.1 eV is 7.4% of this crystal's gap in HSE06. The tests and other runs of ours that the methods' notes cite mostly used earlier builds of the programs."], "on r²SCAN": ["Aligned by the mean electrostatic potential, HSE06's valence-band top lies 0.17 eV below r²SCAN's, and its conduction-band bottom 0.25 eV above r²SCAN's, whose gap is 0.93 eV with the supercell's settings. Unless it is said below, a deep level stays put while those edges move, so its depth changes by that edge's shift.", "With r²SCAN, VASP also relaxed the states that are stable or nearly so in a larger supercell, of 128 atoms whose images lie 16.0 Å apart, and corrected them likewise. That changed their energies by +0.03 eV at +2, +0.17 eV at +1, +0.08 eV at 0, +0.33 eV at −1 and +0.19 eV at −2. In that cell they and the perfect crystal were last relaxed with four k-points in place of one, which by itself changed their energies by up to 0.42 eV. The results include those changes, while the structures and the relaxation that follows a capture are the first cell's. Any other charge takes the change of the nearest one that was repeated. Counting from the valence-band top, the first cell alone gave (+2/0) at 0.42 eV; (0/−2) at 1.18 eV.", "The level (+2/0) takes more than one electron at once (negative U), and there the charge +1 lies 0.19 eV higher. The level (0/−2) takes more than one electron at once (negative U), and there the charge −1 lies 0.19 eV higher.", "At a charge of +2, it has 2 Ga at 2.05 Å, where As had 4 Ga at 2.45 Å (of which 2 Ga are now 3.44 to 3.50 Å away), and lies 0.8 Å off the site. At a charge of 0, it has 2 Ga at 2.04 Å, where As had 4 Ga at 2.45 Å (of which 2 Ga are now 2.97 to 3.01 Å away), and lies 1.1 Å off the site. At a charge of −2, it has 2 Ga at 1.93 to 1.97 Å, where As had 4 Ga at 2.45 Å (of which 2 Ga are now 3.29 to 3.33 Å away), and lies 1.4 Å off the site, and one Ga atom has moved 1.9 Å towards the defect's site.", "At a charge of +2 the defect can capture an electron from the conduction-band bottom, which frees 0.72 eV. The atoms then move, by 4.7 amu^½ Å in mass-weighted distance, and give 0.33 eV to phonons, so the emission peaks at 0.39 eV. By the forces that set off that motion, the phonons' mean energy is 15 meV, and so the Huang–Rhys factor is 22. That makes the band 0.17 eV wide at half its height in the cold, and 0.31 eV at 300 K. The two states' parabolas cross 0.11 eV up, which is the classical barrier to capture without light. Any error in HSE06's gap passes into these energies. This capture is at the level (+2/+1), 0.63 eV above the valence-band top and 0.72 eV below the conduction-band bottom. That isn't among the levels above, since the state at a charge of +1 misses being stable by 0.19 eV where it comes nearest. In that state, with one unpaired electron and 48% of the atoms' spin on two Ga, it has 2 Ga at 2.06 Å, where As had 4 Ga at 2.45 Å (of which 2 Ga are now 3.10 Å away), and lies 0.8 Å off the site. Stiff modes rule the phonons' mean energy, so the Huang–Rhys factor is a lower bound. In our tests of an earlier version of this method in GaN, emission peaks were 0.15 to 0.9 eV too low, or 4 to 26% of its gap.", "With the Fermi level at the valence-band top, the formation energy is 7.25 eV at a charge of −3 and 9.20 eV at −4. By these runs those charges are never stable, and in a larger cell the defect may not keep them.", "F₂ is taken as no richer than at 1000 K and 1 bar, and all else is at 0 K.", "The level (0/−2) lies inside r²SCAN's own conduction band, and would leave the gap if it moved with that edge to HSE06's.", "The chemical potentials rest on energies at 0 K in r²SCAN, by our DFT code, of the elements, the host and any competing phases, each relaxed within its symmetry and searched for lower magnetic states in small cells. Those phases were picked from lists of known and predicted crystals by earlier calculations and learned potentials' estimates, so one may have been missed. Unmeasured cells that seem to be only the host with a little of the guest weren't counted."], "on HSE06": ["Our DFT code then relaxed the perfect cell and eight of the defect's structures in HSE06, on the same lattice. The perfect cell's atoms hardly moved. The valence-band top is the perfect cell's highest level, moved by HSE06's step from its k-point to the true top, and the gap of 1.4 eV is HSE06's by our DFT code.", "At each structure's end our DFT code searched for a lower electronic state, with the net spin free. The atoms were held in that search, so it can miss a state that is lower only once they have moved. For the states that count it found none more than 0.03 eV lower.", "Last, this hybrid relaxed the defect straight from each supplied structure. At −2 that gave the state that counts, whose gain on relaxing is from there.", "With r²SCAN, VASP also relaxed the states that are stable or nearly so in a larger supercell, of 128 atoms whose images lie 16.0 Å apart, and corrected them likewise. That changed their energies by +0.03 eV at +2, +0.17 eV at +1, +0.08 eV at 0, +0.33 eV at −1 and +0.19 eV at −2. In that cell they and the perfect crystal were last relaxed with four k-points in place of one, which by itself changed their energies by up to 0.42 eV. HSE06 wasn't run in that cell, and its energies at those charges are given the same changes. Any other charge takes the change of the nearest one that was repeated.", "As the Fermi level rises through the gap, the defect's charge goes from +2 to 0, then −2. (+2/0) lies 0.54 eV above the valence-band top and 0.81 eV below the conduction-band bottom. It takes more than one electron at once (negative U), and there the charge +1 lies 0.24 eV higher. (0/−2) lies 1.33 eV above the valence-band top and 0.03 eV below the conduction-band bottom. It takes more than one electron at once (negative U), and there the charge −1 lies 0.21 eV higher.", "Counting from the valence-band top, the study from r²SCAN's energies, in the same gap, has (+2/0) at 0.44 eV; (0/−2) at 1.24 eV.", "At a charge of +2, it has 2 Ga at 2.06 Å, where As had 4 Ga at 2.45 Å (of which 2 Ga are now 3.47 to 3.51 Å away), and lies 0.8 Å off the site. At a charge of 0, it has 2 Ga at 2.04 Å, where As had 4 Ga at 2.45 Å (of which 2 Ga are now 2.99 to 3.02 Å away), and lies 1.1 Å off the site. At a charge of −2, it has 2 Ga at 1.92 to 1.96 Å, where As had 4 Ga at 2.45 Å (of which 2 Ga are now 3.29 to 3.33 Å away), and lies 1.3 Å off the site, and one Ga atom has moved 1.8 Å towards the defect's site.", "The defect's own relaxation in HSE06 gained 0.01 eV at +2, 0.01 eV at +1, 0.01 eV at 0, 0.01 eV at −1, 0.04 eV at −2, 0.04 eV at −3 and 0.01 eV at −4.", "The following capture's numbers are only for information, and aren't settled, since one of its two states isn't counted as stable. At a charge of +1 the defect can capture a hole from the valence-band top, which frees 0.78 eV. The atoms then move, by 4.8 amu^½ Å in mass-weighted distance, and give 0.50 eV to phonons, so the emission peaks at 0.29 eV. Of that relaxation, 0.05 eV is the correction for the cell's size, mostly for the ions' polarisation beyond it. The motion and its forces are only those within the cell. By the forces that set off that motion, the phonons' mean energy is 17 meV, and so the Huang–Rhys factor is 29. That makes the band 0.22 eV wide at half its height in the cold, and 0.39 eV at 300 K. The two states' parabolas cross 0.04 eV up, which is the classical barrier to capture without light. Any error in HSE06's gap passes into these energies. This capture is at the level (+2/+1), 0.78 eV above the valence-band top and 0.57 eV below the conduction-band bottom. That isn't among the levels above, since the state at a charge of +1 misses being stable by 0.24 eV where it comes nearest. In that state, with one unpaired electron and 46% of the atoms' spin on two Ga, it has 2 Ga at 2.06 Å, where As had 4 Ga at 2.45 Å (of which 2 Ga are now 3.15 Å away), and lies 0.8 Å off the site."], "on DD-RSH-CAM": ["Our DFT code then relaxed the perfect cell and eight of the defect's structures in DD-RSH-CAM, on the same lattice. The perfect cell's atoms hardly moved. The valence-band top is the perfect cell's highest level, moved by DD-RSH-CAM's step from its k-point to the true top, and the gap of 1.6 eV is DD-RSH-CAM's by our DFT code. DD-RSH-CAM's share of exact exchange falls from 100% at short range to 9% at long range, which is the inverse of the crystal's electronic permittivity, and is half way between at 0.4 Å.", "At each structure's end our DFT code searched for a lower electronic state, with the net spin free. The atoms were held in that search, so it can miss a state that is lower only once they have moved. For the states that count it found none more than 0.03 eV lower.", "Last, this hybrid relaxed the defect straight from each supplied structure. At −2 that gave the state that counts, whose gain on relaxing is from there.", "With r²SCAN, VASP also relaxed the states that are stable or nearly so in a larger supercell, of 128 atoms whose images lie 16.0 Å apart, and corrected them likewise. That changed their energies by +0.03 eV at +2, +0.17 eV at +1, +0.08 eV at 0, +0.33 eV at −1 and +0.19 eV at −2. In that cell they and the perfect crystal were last relaxed with four k-points in place of one, which by itself changed their energies by up to 0.42 eV. DD-RSH-CAM wasn't run in that cell, and its energies at those charges are given the same changes. Any other charge takes the change of the nearest one that was repeated.", "As the Fermi level rises through the gap, the defect's charge goes from +2 to 0, then −2. (+2/0) lies 0.47 eV above the valence-band top and 1.10 eV below the conduction-band bottom. It takes more than one electron at once (negative U), and there the charge +1 lies 0.25 eV higher. (0/−2) lies 1.41 eV above the valence-band top and 0.17 eV below the conduction-band bottom. It takes more than one electron at once (negative U), and there the charge −1 lies 0.16 eV higher.", "Counting from the valence-band top, the study from r²SCAN's energies, in HSE06's gap of 1.4 eV, has (+2/0) at 0.44 eV; (0/−2) at 1.24 eV. That puts (+2/0) 0.91 eV and (0/−2) 0.12 eV below HSE06's conduction-band bottom.", "At a charge of +2, it has 2 Ga at 2.04 Å, where As had 4 Ga at 2.45 Å (of which 2 Ga are now 3.44 to 3.48 Å away), and lies 0.8 Å off the site. At a charge of 0, it has 2 Ga at 2.02 Å, where As had 4 Ga at 2.45 Å (of which 2 Ga are now 2.97 to 3.00 Å away), and lies 1.1 Å off the site. At a charge of −2, it has 2 Ga at 1.90 to 1.94 Å, where As had 4 Ga at 2.45 Å (of which 2 Ga are now 3.28 to 3.33 Å away), and lies 1.4 Å off the site, and one Ga atom has moved 1.8 Å towards the defect's site.", "The defect's own relaxation in DD-RSH-CAM gained 0.01 eV at +2, 0.03 eV at +1, 0.04 eV at 0, 0.05 eV at −1, 0.07 eV at −2, 0.06 eV at −3 and 0.05 eV at −4.", "The following capture's numbers are only for information, and aren't settled, since one of its two states isn't counted as stable. At a charge of +2 the defect can capture an electron from the conduction-band bottom, which frees 0.85 eV. The atoms then move, by 4.7 amu^½ Å in mass-weighted distance, and give 0.39 eV to phonons, so the emission peaks at 0.46 eV. By the forces that set off that motion, the phonons' mean energy is 17 meV, and so the Huang–Rhys factor is 23. That makes the band 0.19 eV wide at half its height in the cold, and 0.34 eV at 300 K. The two states' parabolas cross 0.13 eV up, which is the classical barrier to capture without light. Any error in DD-RSH-CAM's gap passes into these energies. This capture is at the level (+2/+1), 0.72 eV above the valence-band top and 0.85 eV below the conduction-band bottom. That isn't among the levels above, since the state at a charge of +1 misses being stable by 0.25 eV where it comes nearest. In that state, with one unpaired electron and 46% of the atoms' spin on two Ga, it has 2 Ga at 2.00 Å, where As had 4 Ga at 2.45 Å (of which 2 Ga are now 3.17 Å away), and lies 0.9 Å off the site."]}, "run_times": ["HSE06 single point, with a search for lower states, in our DFT code, 2 runs (54 atoms): 9 to 15 s each on one H200.", "HSE06 relaxation, with a search for lower states, in our DFT code, 4 runs (54 atoms): 11 to 21 s each on one H200.", "HSE06 band edges of the host in our DFT code (2 atoms): 8 s on 16 vCPUs (AMD EPYC).", "HSE06 relaxation, with a search for lower states, in our DFT code, 4 runs (54 atoms): 651 to 1,752 s each on 8 vCPUs (AMD EPYC, Intel Xeon).", "DD-RSH-CAM single point, with a search for lower states, in our DFT code, 2 runs (54 atoms): 19 to 25 s each on one H200.", "DD-RSH-CAM relaxation, with a search for lower states, in our DFT code, 4 runs (54 atoms): 12 to 34 s each on one H200.", "DD-RSH-CAM band edges of the host in our DFT code (2 atoms): 12 s on 16 vCPUs (AMD EPYC).", "DD-RSH-CAM relaxation, with a search for lower states, in our DFT code, 4 runs (54 atoms): 1,210 to 2,154 s each on 8 vCPUs (AMD EPYC, Intel Xeon).", "HSE06 relaxation, with a search for lower states, in our DFT code (54 atoms): 24 s on one H100.", "DD-RSH-CAM relaxation, with a search for lower states, in our DFT code (54 atoms): 28 s on one H100.", "HSE06 single point of a reference in our DFT code, 2 runs (2 atoms): 5 to 57 s each on 8 vCPUs (AMD EPYC).", "r²SCAN single point, with a search for lower states, in our DFT code, 4 runs (54 atoms): 45 to 134 s each on 8 vCPUs (AMD EPYC, AMD EPYC 9755, Intel Xeon).", "r²SCAN single point of a reference in our DFT code, 2 runs (2 atoms): 5 to 6 s each on 8 vCPUs (AMD EPYC).", "G₀W₀ of the host in our DFT code (2 atoms): 7 s on 16 vCPUs (AMD EPYC).", "G₀W₀ of a doped supercell in our DFT code, 2 runs (54 atoms): 129 to 162 s each on 16 vCPUs (AMD EPYC 9755)."]}